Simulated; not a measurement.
{"formula": "BaAu2O2", "space_group": "I4_1/amd", "property": "band gap", "method": {"name": "HSE06, without phonons or spin–orbit coupling, but for the values that name the coupling", "program": "dft", "known_error": "In our tests on 150 semiconductors to which it gave 1 to 4 eV, HSE06 missed the measured gap by 0.3 eV on average, and was up to about 1 eV too narrow in ionic ones."}, "notes": ["The change that spin–orbit coupling makes to the gap is from HSE06 made self-consistent with it.", "In our tests on 16 gaps under 4 eV, HSE06 with the coupling was 0.2 eV narrower than measured on average, and it can be 1 eV narrower in an ionic crystal."], "values": {"band_gap_eV": 2.62, "gap_type": "direct", "valence_top_at": "Γ", "conduction_bottom_at": "Γ", "least_direct_gap_eV": 2.62, "band_gap_with_spin_orbit_eV": 2.08, "least_direct_gap_with_spin_orbit_eV": 2.08}, "structure": {"origin_choice": 2, "cell": {"a": 6.006, "c": 10.615}, "sites": [["Ba", "4a", 0, 0.75, 0.125], ["Au", "8d", 0, 0, 0.5], ["O", "8e", 0, 0.25, 0.121]], "relaxed_in": "r²SCAN", "starting_structure": "a calculated one from the Open Quantum Materials Database"}, "ground_state": {"method": "r²SCAN", "program": "dft", "energy_above_hull_meV_per_atom": 77, "band_gap_eV": 1.97, "band_gap_with_spin_orbit_eV": 1.54, "magnetic_order": "none"}, "notes_on_the_results": {"notes": ["The remaining notes are on the crystal's structure and ground state.", "The crystal's relaxation began in space group C2/c with 10 atoms in the primitive cell, and ended within 0.03 Å of the higher symmetry of space group I4_1/amd."]}, "run_times": {"this_property": ["HSE06 single point with band energies (10 atoms, 60 k-points, bands at 2 k-points): 24 s on 16 vCPUs (AMD EPYC).", "HSE06 single point (10 atoms, 16 k-points): 9 s on 16 vCPUs (AMD EPYC).", "HSE06+SOC single point (10 atoms, 16 k-points): 49 s on 16 vCPUs (AMD EPYC).", "Together these used 22 vCPU-minutes."]}}